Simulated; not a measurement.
{"step": "SiF* + H* → HF* + Si*", "face": "ZrSi₂(021)", "about": "Part of a network of reactions for the thermal atomic layer deposition of ZrSi2 on itself. The slab was cut from the crystal at rev-vdW-DF2's lattice (a = 3.698, b = 14.789, c = 3.674 Å), and is 8.9 Å thick, with its lowest 56% of atoms held and Si outermost. In rev-vdW-DF2 it had the lowest surface energy, by only 2.8%, of 36 endings of 9 low-index faces that aren't polar, each in its smallest cell, at chemical potentials midway between those of the film's equilibria with its two neighbouring solids. In rev-vdW-DF2's tests of this slab with Cl, CO and an adatom, a finer k-mesh than the energies' moved an energy of adsorption by up to 0.02 eV (1.3%), a wider cell (where the site was the same) by 0.03 eV (2.3%), and more held layers by 0.10 eV (7.1%), where the percentages are of those energies' mean size. By rev-vdW-DF2's static energies this ending would take up more Si even at the film's Si-poor limit, so a lone fragment here binds to a face that would probably be partly covered.", "method": "Plane-wave PAW DFT in our DFT code. rev-vdW-DF2 made the structures and vibrations, from starts that learned potentials proposed, and r²SCAN+rVV10, optB88-vdW and RPBE are single points on those structures. optB88-vdW is close kin to rev-vdW-DF2, so their agreement shows little, and RPBE has no dispersion, so it binds large fragments too weakly. A star marks what is adsorbed. Each fragment is alone in its cell on a clean face, where a film that grows is crowded and rough. Energies are electronic, with no zero-point energy unless they say so. The slab is Zr18Si36, with its lowest 30 atoms held, in a cell of 0.92 nm² by 25 Å, with a dipole correction. Its k-mesh is 2×2 shifted for structures and 3×3 for energies, which are extrapolated from a Gaussian smearing of 0.2 eV. Each energy had a search for lower electronic states. rev-vdW-DF2's also tested for a magnet, and the other methods have spin only where it found one. Wavenumbers are with the slab held still, so by the reduced mass the stretch of a bond to one of its atoms is too low, by up to about half where that atom is much the lighter. Reactants and products are each at their lowest found, and apart, from runs that aren't among those timed here. Atoms count as bonded within 1.22 times the sum of their covalent radii plus 0.1 Å, and hollows of different stacking aren't told apart.", "search": "The learned potential PET-MAD began 18 scans and 40 guesses with the bonds half made, and refined the lowest, which it also tried at 24 other places. Another learned potential climbed from 32 copies of the lowest tops. DFT tried 3 of the lowest paths, and a lower one may exist. Moves between sites and conformers are taken to be faster than the step. One calculator jumped between all these structures, which is the likely cause of any warning on its trajectory's energy.", "known_errors": ["Against 15 barriers of small molecules on Ru, Rh, Ir and NiAl, derived from measurements (three are those of functionals that match molecular beams, one of them RPBE), the mean absolute error was 0.41 eV (46% of the mean size) in rev-vdW-DF2, 0.50 (55%) in r²SCAN+rVV10, 0.35 (39%) in optB88-vdW and 0.16 (18%) in RPBE. On average rev-vdW-DF2 put the 7 from the gas 0.56 eV (77%) too low, the 5 splittings on the surface 0.29 eV (31%) too low and the 3 recombinations 0.28 eV (22%) too high. In rev-vdW-DF2, 29 differences between them of over 0.2 eV (0.87 on average) were 58% off, and 86% had the right sign. So rev-vdW-DF2 missed our pass mark (0.2 eV and 25%, with differences under 50% off and 85% right in sign). RPBE met it. Trends between faces are barely tested. No measured case had a halogen, a precursor or a large ligand, or was on Mo or a silicide.", "A random 162 steps were searched again on PET-MAD alone, about three times as hard and from another seed. In rev-vdW-DF2 its top was over 0.1 eV lower (about 14% of a typical barrier) in 24, and that much higher in 11. Only 10 of the lower ones were converged saddles that lead to the products, and those were at most 0.5 eV lower.", "As a test of the program alone, VASP made r²SCAN+rVV10 single points on the same structures for 1099 steps of smaller fragments without spin. Its barriers differed from our DFT code's by a mean 0.004 eV (0.6% of their mean size), and by at most 0.03."], "outcome": "The top is a saddle that was converged on DFT's forces, with a negative curvature along its mode. DFT relaxations from its two sides gave the structures before and after it. Those could stop at 0.05 eV/Å, so either may be a shelf and no true minimum.", "top_above_the_reactants_eV": {"rev-vdW-DF2": 2.35, "r²SCAN+rVV10": 2.56, "optB88-vdW": 2.42, "RPBE": 2.35, "range": "0.21 eV, 9% of their mean size (0.21 eV without RPBE)"}, "reaction_energy_eV": {"rev-vdW-DF2": 1.63, "r²SCAN+rVV10": 1.78, "optB88-vdW": 1.59, "RPBE": 1.64, "range": "0.19 eV, 11% of their mean size (0.19 eV without RPBE)", "signs": "agree"}, "rates": {"about": "By transition-state theory, at kT/h over the highest in free energy of the top and the two sides, with no tunnelling, diffusion or count of equivalent paths. Where two fragments meet, a constant is per site, and is to be multiplied by both coverages. The adsorbate's atoms vibrate harmonically on a rigid slab, with imaginary modes and those under 50 cm⁻¹ raised to that, which understates the entropy of what is loosely bound.", "°C": [200, 300, 400], "forward": {"rev-vdW-DF2_zero_point_change_to_the_top_eV": -0.09, "rev-vdW-DF2_prefactor_over_the_top_at_300_°C_per_s": "7.7e+12", "log10_rate_constant_per_s": {"rev-vdW-DF2": [-11.2, -7.0, -4.0], "r²SCAN+rVV10": [-13.5, -8.9, -5.6], "optB88-vdW": [-12.1, -7.7, -4.6], "RPBE": [-11.3, -7.0, -4.0], "range": [2.3, 1.9, 1.6], "range_without_RPBE": [2.3, 1.9, 1.6]}}, "backward": {"rev-vdW-DF2_zero_point_change_to_the_top_eV": -0.09, "rev-vdW-DF2_prefactor_over_the_top_at_300_°C_per_s": "3.1e+12", "log10_rate_constant_per_s": {"rev-vdW-DF2": [5.8, 7.0, 7.8], "r²SCAN+rVV10": [5.1, 6.4, 7.4], "optB88-vdW": [4.6, 6.0, 7.0], "RPBE": [5.9, 7.1, 7.9], "range": [1.3, 1.1, 0.9], "range_without_RPBE": [1.2, 1.0, 0.8]}}}, "in_rev-vdW-DF2": {"apart": {"SiF*": "Si to 3 Si and 2 Zr", "H*": "H to 1 Si and 1 Zr", "HF*": "F to 1 Zr", "Si*": "Si to 2 Si and 2 Zr"}, "along_the_path": {"before": {"eV_against_the_top_on_the_structures_mesh": -1.8, "parting_F1–Si2_Å": 1.62, "forming_F1–H3_Å": 3.51, "bonded": "Si to 3 Si and 2 Zr; H to 1 Si"}, "top": {"eV_against_the_top_on_the_structures_mesh": 0.0, "parting_F1–Si2_Å": 2.0, "forming_F1–H3_Å": 1.15, "bonded": "Si to 3 Si and 2 Zr"}, "after": {"eV_against_the_top_on_the_structures_mesh": -0.32, "parting_F1–Si2_Å": 3.17, "forming_F1–H3_Å": 0.95, "bonded": "Si to 3 Si and 3 Zr"}}, "at_the_top": {"bonds_to_the_slab_Å": {"Si2–Si(s)": [2.37, 2.37, 2.53], "Si2–Zr(s)": [2.87, 2.87]}, "own_bonds_Å": {"F1–Si2": 2.0, "F1–H3": 1.15}, "bader_charge_e": -0.3, "bader_charges_e": {"F1": -0.76, "Si2": 0.07, "H3": 0.39}, "work_function_eV": {"clean": 4.95, "with_it": 4.86}, "d_band_centre_of_the_bonded_atoms_when_clean_eV": 1.31, "largest_move_of_a_slab_atom_Å": 0.19, "wavenumbers_cm-1": "822i 70 154 218 253 305 622 690 881", "structure_Å": "F1 0.00 0.00 2.00; Si2 0.98 -0.66 0.39; H3 -0.79 0.54 1.37; Si(s) 1.24 -0.83 -2.12; Zr(s) 0.65 1.76 -1.12; Zr(s) -1.37 -1.26 -1.12; Si(s) 0.85 -2.86 -0.46; Si(s) 2.98 0.30 -0.46"}}, "run_times": ["a search for a fragment's poses with the learned potential PET-MAD (56 atoms): 69 s on 16 vCPUs (AMD EPYC).", "a search for a step's saddles with the learned potential PET-MAD (57 atoms): 1,351 s on 16 vCPUs (AMD EPYC).", "rev-vdW-DF2 search for a saddle and its ends in our DFT code, with the learned potential PET-MAD choosing the steps, 2 runs (57 atoms): 270 to 407 s each on 16 vCPUs (AMD EPYC, Intel Xeon).", "rev-vdW-DF2 relaxation of a slab in our DFT code (54 atoms): 18 s on 16 vCPUs (AMD EPYC).", "rev-vdW-DF2 single point on a slab in our DFT code, with a search for lower electronic states, 3 runs (54 to 57 atoms): 11 to 142 s each on 16 vCPUs (AMD EPYC).", "r²SCAN+rVV10 single point on a slab in our DFT code, with a search for lower electronic states, 2 runs (54 to 57 atoms): 105 to 126 s each on 16 vCPUs (AMD EPYC, Intel Xeon).", "optB88-vdW single point on a slab in our DFT code, with a search for lower electronic states, 2 runs (54 to 57 atoms): 29 to 50 s each on 16 vCPUs (Intel Xeon).", "RPBE single point on a slab in our DFT code, with a search for lower electronic states, 2 runs (54 to 57 atoms): 16 to 47 s each on 16 vCPUs (AMD EPYC, Intel Xeon).", "searches for saddles and their ends with a learned potential, and not DFT (57 atoms): 20 s on one shared H100.", "rev-vdW-DF2 force constants of an adsorbate by finite differences in our DFT code (57 atoms): 228 s on 16 vCPUs (Intel Xeon)."]}